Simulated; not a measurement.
{"formula": "La2MnRh3Ge4", "space_group": "P-4m2", "property": "electric field gradients and quadrupole couplings", "method": {"name": "r²SCAN", "program": "dft", "known_error": "In our tests on 74 crystals, none a known magnet or with a U, 83 quadrupole couplings lay typically 10% from the measured ones, but small ones can be far off, and in four salts with nearly degenerate d orbitals Fe's Mössbauer splittings were mostly 1.6 to 3 times too large."}, "notes": ["The gradients are for atoms at rest. Vzz is the tensor's principal value of largest size. A coupling is the size of eQVzz/h, for the isotope's tabulated quadrupole moment Q (Stone, IAEA, INDC(NDS)-0833, 2021). A site's number counts its element's sites in the structure's order.", "The remaining notes are on the crystal's structure and ground state.", "r²SCAN can give a metal moments that are too large, or that the real one lacks, and can choose the wrong order."], "caution": "Some of these results are doubtful; see the notes after them.", "structure": {"cell": {"a": 4.182, "c": 10.756}, "sites": [["La", "2g", 0, 0.5, 0.252], ["Mn", "1a", 0, 0, 0], ["Rh", "1b", 0.5, 0.5, 0], ["Rh", "1c", 0.5, 0.5, 0.5], ["Rh", "1d", 0, 0, 0.5], ["Ge", "2g", 0, 0.5, 0.621], ["Ge", "2g", 0, 0.5, 0.87]], "relaxed_in": "r²SCAN", "starting_structure": "a guess, made by putting other elements into another crystal's structure, and relaxing or resizing it with learned potentials"}, "values": {"sites": {"La": {"Vzz_1e21_V_per_m2": -5.07, "asymmetry": 0.16, "isotope": "139La", "quadrupole_coupling_size_MHz": 25.3, "highest_NQR_line_MHz": 5.4}, "Mn": {"Vzz_1e21_V_per_m2": 0.51, "asymmetry": 0.14, "Vzz_axis": "at right angles to c", "isotope": "55Mn", "quadrupole_coupling_size_MHz": 4.03, "highest_NQR_line_MHz": 1.21}, "Rh1": {"Vzz_1e21_V_per_m2": 0.6, "asymmetry": 0.84}, "Rh2": {"Vzz_1e21_V_per_m2": -2.91, "asymmetry": 0.03}, "Rh3": {"Vzz_1e21_V_per_m2": -3.16, "asymmetry": 0.07}, "Ge1": {"Vzz_1e21_V_per_m2": 5.87, "asymmetry": 0.06, "isotope": "73Ge", "quadrupole_coupling_size_MHz": 27.8, "highest_NQR_line_MHz": 4.64}, "Ge2": {"Vzz_1e21_V_per_m2": 8.93, "asymmetry": 0.65, "isotope": "73Ge", "quadrupole_coupling_size_MHz": 42.3, "highest_NQR_line_MHz": 6.8}}}, "ground_state": {"method": "r²SCAN", "program": "dft", "energy_above_hull_meV_per_atom": 4, "magnetic_order": "antiferromagnetic"}, "notes_on_the_results": {"notes": ["By Löwdin's projections, Mn's d orbitals hold 5.57 electrons, and dxy + dx²−y² − (dxz + dyz)/2 − dz² is +0.04, with z along the axis of Vzz. These counts move charge from anions to cations, so they compare only between sites with like neighbours, and to about 0.03 electron. A positive imbalance makes Vzz more positive, but uneven p orbitals, which aren't counted, often outweigh it.", "At La, Rh1, Rh2, Rh3, Ge1 and Ge2, a coarser mesh of k-points may change the gradient by up to a quarter, or by 0.04 × 10²¹ V/m² where it is small.", "The gradients are those of the magnetic state, whose order, uneven filling of the orbitals or slight distortion can give a site a gradient or an asymmetry that the structure's symmetry forbids. Where it makes a site's atoms differ, the largest is given. Vzz runs from −5.07 to −4.12 at La and from +8.51 to +8.93 at Ge2. An NQR line leaves out the hyperfine field of that order, which would split it.", "Where the asymmetry is near 1, Vzz's sign and axis say little.", "The remaining notes are on the crystal's structure and ground state.", "In its magnetic order, a distortion shifts atoms by up to 0.01 Å, which is averaged out in the structure that is given."]}, "run_times": {"this_property": ["r²SCAN single point with electric field gradients, 2 runs (20 atoms, spin-polarised): 72 s (240 k-points) and 3.0 min (486 k-points) on 16 vCPUs (AMD EPYC).", "r²SCAN single point (20 atoms, 240 k-points, spin-polarised): 1.8 min on 16 vCPUs (AMD EPYC).", "Together these used 96 vCPU-minutes."]}}